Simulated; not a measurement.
{"material": "amorphous Al₅₂B₃₅P₁₃ oxide", "nominal_atomic_percent": {"Al": 19.77, "B": 13.31, "O": 61.98, "P": 4.94}, "how_its_cells_were_made": "The learned potential PET-MAD-S 1.6 cooled 6 melts of about 100 atoms (starting temperature 3500 to 3900 K) at 97 to 110 K/ps, with its pressure corrected to DFT's, to 45% of their starting temperature, and then to 300 K in a few ps. VASP, in r²SCAN+rVV10 without spin, then relaxed each glass's atoms and volume at 0 K. Springs kept the hot anions from pairing. So fast a quench leaves more disorder than a real glass has, and the composition may really crystallise or unmix.", "cell": "Number 4 of 6. One cell's values scatter about the glass's.", "atoms_in_the_cell": {"Al": 20, "B": 13, "O": 62, "P": 5}, "structure": {"method": "A learned potential's quench, last relaxed in r²SCAN+rVV10 by our DFT code.", "cubic_cell_side_angstrom": 10.421, "positions_angstrom": {"Al": [[2.51, 8.88, 4.43], [1.85, 5.6, 8.34], [7.71, 8.84, 4.51], [3.27, 9.27, 9.55], [4.35, 9.64, 7.09], [0.28, 5.83, 2.38], [7.42, 0.28, 2.55], [4.84, 2.73, 6.76], [6.55, 0.81, 5.81], [10.17, 7.23, 10.03], [0.18, 7.55, 7.42], [5.65, 6.47, 3.1], [5.04, 1.67, 0.42], [10.13, 3.43, 7.72], [5.57, 7.41, 9.2], [8.06, 5.74, 8.1], [0.04, 4.06, 0.1], [2.54, 1.32, 8.75], [1.3, 0.86, 3.39], [8.17, 3.33, 5.87]], "B": [[6.97, 7.84, 6.75], [4.03, 2.03, 3.17], [0.02, 9.53, 5.33], [9.49, 1.52, 9.66], [1.78, 2.7, 7.07], [8.66, 0.95, 7.45], [5.07, 7.96, 5.37], [4.92, 4.0, 4.48], [5.75, 9.73, 0.35], [3.99, 5.59, 6.12], [2.69, 3.43, 10.22], [4.27, 4.96, 8.72], [6.32, 3.7, 9.24]], "O": [[6.42, 0.26, 1.12], [1.08, 2.05, 8.14], [7.3, 4.62, 9.17], [9.46, 7.03, 2.77], [4.62, 10.38, 10.25], [6.27, 2.62, 10.04], [9.73, 3.88, 1.99], [3.88, 8.9, 5.48], [1.02, 3.52, 6.38], [10.1, 0.98, 0.36], [7.12, 6.52, 2.18], [0.17, 8.91, 0.07], [6.08, 8.47, 0.09], [4.71, 2.17, 2.03], [3.1, 8.72, 2.81], [7.88, 8.88, 2.59], [0.61, 5.27, 4.08], [4.81, 6.68, 5.87], [5.86, 7.91, 4.16], [9.12, 2.12, 6.86], [0.01, 5.77, 0.6], [2.86, 5.48, 5.15], [0.17, 9.02, 6.58], [6.86, 0.09, 4.23], [2.95, 10.23, 8.03], [0.89, 10.21, 2.06], [8.59, 3.47, 4.19], [6.6, 2.6, 6.03], [4.74, 4.33, 5.85], [0.89, 6.13, 6.54], [4.93, 5.87, 9.49], [0.16, 2.13, 3.56], [3.47, 5.49, 7.51], [8.39, 1.73, 2.41], [0.46, 4.63, 8.79], [5.96, 8.75, 6.39], [5.46, 4.84, 3.63], [2.99, 4.57, 9.49], [1.3, 7.25, 8.81], [1.85, 6.64, 2.1], [1.24, 10.11, 4.75], [2.94, 1.25, 3.35], [9.03, 0.64, 8.74], [7.8, 0.15, 6.82], [8.75, 4.58, 6.94], [9.34, 9.6, 4.58], [9.3, 6.94, 8.46], [3.01, 8.09, 0.41], [1.96, 0.15, 10.2], [4.39, 8.42, 8.42], [8.56, 7.58, 0.46], [5.16, 3.82, 8.31], [3.11, 2.42, 7.2], [9.44, 2.86, 9.56], [6.82, 7.09, 7.9], [7.95, 7.66, 5.87], [4.48, 2.71, 4.32], [3.49, 2.3, 9.96], [1.59, 3.34, 0.55], [1.48, 7.51, 4.66], [5.05, 0.83, 6.71], [4.32, 6.71, 2.01]], "P": [[0.67, 10.22, 0.57], [1.45, 6.05, 5.08], [3.05, 7.53, 1.83], [9.32, 2.8, 3.02], [8.26, 7.48, 1.93]]}}, "density": {"method": "The volume that VASP's r²SCAN+rVV10 gave after the learned potential's quench.", "known_error": "It was 4% from the measured density (root mean square) in 45 oxide glasses and dense films.", "g_per_cm3": 2.68}, "thermal_conductivity": {"method": "Calculated by the harmonic theory of Allen and Feldman, in r²SCAN+rVV10 without spin, by our plane-wave PAW DFT code. That relaxed the cell's atoms again at its volume, to 0.003 eV/Å, and found its force constants by perturbation theory, at 500 eV and Γ. They were interpolated to 4×4×4 wavevectors, with the long-ranged forces of the Born charges. A mode's diffusivity sums its couplings to the others by the heat flux, and we gave that sum's delta function a Gaussian's standard deviation of 1.7 meV, which is four spacings of the lower half of the modes. The modes have Bose–Einstein statistics, and the structure is frozen at every temperature. Anharmonicity, the long free paths of sound waves, any electrons' heat and a film's interfaces are left out.", "known_error": "It usually reads low, and it failed its check on films. For about 55 bulk oxide glasses at room temperature, it gave a median 0.8 of the measured value, and 0.65 to 1.1 for eight in ten. About a quarter of those were measured as diffusivities, which we multiplied by our own heat capacities. For 19 oxide and nitride films the median was 0.8 too, but that range was 0.5 to 1.6, and it predicted the changes between one laboratory's films no better than assuming none. In–Zn and In–Ga–Zn oxides read 0.45 to 0.75, and no oxide of Hf or Zr could be checked. Other temperatures are nearly unchecked, and the cold values can be much lower still, as Si₃N₄'s was at 100 K.", "at_300_k_w_per_m_k": 0.985, "along_x_y_and_z_at_300_k_w_per_m_k": [1.03, 0.947, 0.983], "by_temperature_w_per_m_k": {"100 K": 0.463, "150 K": 0.659, "200 K": 0.802, "250 K": 0.907, "300 K": 0.985, "400 K": 1.09, "500 K": 1.15, "600 K": 1.2}}, "dielectric_response": {"method": "Perturbation theory in r²SCAN+rVV10 by our DFT code, on a shifted 2×2×2 mesh, with the ions' part from the harmonic modes at Γ. One soft mode can dominate that part in a cell.", "known_error": "These weren't themselves checked against measurements. In 356 oxide cells both constants were a median 2% above those of a method in VASP, whose static constant erred by about 25% against measured oxides. That one was 1.6 to 1.8 times too high for five of nine films with much La or Zr, and only 0.4 to 0.6 of the four highest measured constants, those of Nb₂O₅, SrTa₂O₆, LaLuO₃ and a bismuth borate.", "electronic_dielectric_constant": 2.5, "static_dielectric_constant": 5.91, "mean_born_charges_e": {"Al": 2.84, "B": 2.2, "O": -1.67, "P": 3.61}}, "run_times": ["r²SCAN+rVV10 relaxation, perturbation theory with a field and Allen–Feldman sums in our DFT code (100 atoms): 550 s on 16 vCPUs (Intel Xeon)."]}